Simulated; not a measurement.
{"formula": "YNi3Ga2", "space_group": "P6/mmm", "property": "phonon spectrum", "method": {"name": "harmonic phonons by finite displacements in r²SCAN", "program": "The DFT code for the forces and phonopy 4.13 for the interpolation, with our own scripts for the force constants and sums", "known_error": "In our tests on crystals that r²SCAN makes metals without moments, the entropy at 298 K was typically 2% from the measured one and at worst 13% too low (13 crystals), the highest optical frequency at Γ, without any longitudinal shift, typically 4% and at worst 14% (14), and the zone's boundary wasn't tested."}, "notes": ["The force constants are from frozen waves at 6 distinct wavevectors, on a superlattice that is at least 15 Å across.", "The electrons are smeared by 0.15 eV, which weakens any anomaly that comes from the Fermi surface.", "The sums over the modes are given whether or not the crystal survives to each temperature, and leave out anharmonicity, thermal expansion and the electrons' part.", "The k-points can move a metal's low modes far: in our tests a denser mesh raised one by half in one metal, and made a large imaginary one real in another.", "An instability that the Fermi surface causes between the calculated wavevectors could be missed, as could a weak one to a uniform strain.", "The Debye temperature is that of a Debye spectrum with the same mean frequency, and can lie far from the usual one, which rests on the sound waves.", "The dispersion's lines are in the reciprocal axes of the conventional cell, and run from Γ up to the wave that doubles the primitive cell. A point with * is interpolated, which is least sure for the lowest branches, and can make a real mode imaginary.", "The remaining notes are on the crystal's structure and ground state.", "A real form can lie above another if it is made at high pressure or temperature. DFT can also misrank two forms, as r²SCAN puts rutile above anatase, and hcp Co above bcc."], "structure": {"cell": {"a": 8.864, "c": 3.88}, "sites": [["Y", "1a", 0, 0, 0], ["Y", "2d", "1/3", "2/3", 0.5], ["Ni", "3f", 0.5, 0, 0], ["Ni", "6l", 0.1796, 0.3592, 0], ["Ga", "6k", 0.3159, 0, 0.5]], "relaxed_in": "r²SCAN", "starting_structure": "a measured one from the Crystallography Open Database"}, "values": {"has_imaginary_modes": false, "highest_frequency_cm-1": 320, "optical_frequencies_at_gamma_cm-1": [39, 64, 67, 84, 84, 99, 99, 99, 113, 113, 121, 121, 132, 132, 134, 141, 141, 141, 148, 150, 150, 150, 164, 164, 171, 171, 171, 174, 176, 176, 178, 196, 198, 198, 204, 204, 213, 217, 232, 232, 242, 242, 243, 253, 253, 274, 274, 278, 278, 291, 291], "frequencies_at_zone_boundary_cm-1": {"M": [42, 49, 56, 57, 62, 77, 79, 92, 94, 99, 100, 104, 110, 110, 114, 120, 127, 133, 140, 140, 141, 144, 146, 149, 154, 159, 164, 166, 166, 170, 170, 174, 176, 188, 191, 196, 202, 202, 209, 222, 223, 229, 230, 242, 248, 249, 250, 252, 272, 279, 280, 281, 286, 289], "A": [73, 73, 92, 92, 97, 103, 103, 103, 105, 110, 110, 111, 117, 122, 128, 128, 136, 136, 143, 147, 147, 148, 153, 153, 159, 159, 164, 164, 165, 168, 173, 174, 182, 182, 182, 182, 197, 197, 198, 215, 215, 217, 223, 235, 243, 243, 264, 264, 271, 281, 281, 287, 287, 320], "L": [73, 75, 83, 84, 93, 101, 102, 102, 111, 114, 116, 118, 121, 121, 123, 128, 130, 135, 135, 136, 148, 153, 155, 156, 157, 163, 163, 164, 165, 170, 172, 180, 181, 181, 183, 184, 187, 198, 203, 212, 215, 223, 224, 240, 240, 246, 260, 264, 265, 270, 274, 297, 307, 312]}, "dispersion_cm-1": {"(ζ, 0, 0)": {"ζ = 0": [0, 0, 0, 39, 64, 67, 84, 84, 99, 99, 99, 113, 113, 121, 121, 132, 132, 134, 141, 141, 141, 149, 150, 150, 151, 164, 164, 171, 171, 171, 174, 176, 176, 178, 196, 198, 198, 204, 204, 213, 217, 232, 232, 242, 242, 243, 253, 253, 274, 274, 278, 278, 291, 291], "ζ = 1/4*": [30, 31, 41, 56, 62, 68, 78, 89, 96, 98, 102, 103, 104, 123, 125, 129, 132, 132, 133, 140, 146, 147, 150, 150, 156, 157, 162, 164, 168, 169, 175, 175, 179, 184, 192, 196, 196, 204, 208, 219, 223, 227, 232, 242, 246, 246, 251, 252, 273, 276, 278, 279, 289, 290], "ζ = 1/2": [42, 49, 56, 57, 62, 77, 79, 92, 94, 99, 100, 104, 110, 110, 114, 120, 127, 133, 140, 140, 141, 144, 146, 149, 154, 159, 164, 166, 166, 170, 170, 174, 176, 188, 191, 196, 202, 202, 209, 222, 223, 229, 230, 242, 248, 249, 250, 252, 272, 279, 280, 281, 286, 289]}, "(ζ, ζ, 0)": {"ζ = 0": [0, 0, 0, 39, 64, 67, 84, 84, 99, 99, 99, 113, 113, 121, 121, 132, 132, 134, 141, 141, 141, 149, 150, 150, 151, 164, 164, 171, 171, 171, 174, 176, 176, 178, 196, 198, 198, 204, 204, 213, 217, 232, 232, 242, 242, 243, 253, 253, 274, 274, 278, 278, 291, 291], "ζ = 1/3*": [43, 54, 54, 63, 63, 78, 80, 85, 85, 99, 108, 108, 113, 115, 115, 116, 130, 130, 138, 144, 144, 144, 144, 145, 156, 156, 161, 161, 163, 168, 168, 174, 179, 195, 195, 196, 199, 199, 215, 222, 222, 223, 230, 248, 248, 249, 250, 250, 270, 280, 280, 284, 284, 289], "ζ = 1/2": [42, 49, 56, 57, 62, 77, 79, 92, 94, 99, 100, 104, 110, 110, 114, 120, 127, 133, 140, 140, 141, 144, 146, 149, 154, 159, 164, 166, 166, 170, 170, 174, 176, 188, 191, 196, 202, 202, 209, 222, 223, 229, 230, 242, 248, 249, 250, 252, 272, 279, 280, 281, 286, 289]}, "(0, 0, ζ)": {"ζ = 0": [0, 0, 0, 39, 64, 67, 84, 84, 99, 99, 99, 113, 113, 121, 121, 132, 132, 134, 141, 141, 141, 149, 150, 150, 151, 164, 164, 171, 171, 171, 174, 176, 176, 178, 196, 198, 198, 204, 204, 213, 217, 232, 232, 242, 242, 243, 253, 253, 274, 274, 278, 278, 291, 291], "ζ = 1/4": [58, 58, 71, 71, 78, 85, 91, 96, 96, 105, 111, 115, 115, 128, 132, 132, 134, 134, 136, 136, 146, 151, 151, 153, 153, 154, 154, 154, 165, 173, 176, 176, 177, 177, 179, 195, 195, 205, 210, 210, 222, 222, 233, 236, 236, 246, 246, 251, 274, 278, 278, 289, 289, 308], "ζ = 1/2": [73, 73, 92, 92, 97, 103, 103, 103, 105, 110, 110, 111, 117, 122, 128, 128, 136, 136, 143, 147, 147, 148, 153, 153, 159, 159, 164, 164, 165, 168, 173, 174, 182, 182, 182, 182, 197, 197, 198, 215, 215, 217, 223, 235, 243, 243, 264, 264, 271, 281, 281, 287, 287, 320]}}, "density_of_states": {"bin_width_cm-1": 20, "percent_of_modes": [0, 0, 2, 5, 8, 10, 10, 13, 12, 7, 7, 7, 6, 6, 5, 2, 0]}, "mean_frequency_cm-1": 170, "mean_frequency_by_element_cm-1": {"Y": 124, "Ni": 184, "Ga": 171}, "debye_temperature_of_the_mean_frequency_K": 325, "widest_gap_cm-1": 0, "zero_point_energy_meV_per_atom": 31.5, "vibrational_free_energy_meV_per_atom": {"50 K": 31, "100 K": 28, "200 K": 10, "298 K": -19, "600 K": -151, "1000 K": -386}, "vibrational_entropy_J_per_K_mol_atoms": {"50 K": 2.8, "100 K": 10.5, "200 K": 23.7, "298 K": 32.8, "600 K": 49.7, "1000 K": 62.3}, "isochoric_heat_capacity_J_per_K_mol_atoms": {"50 K": 6.6, "100 K": 15.6, "200 K": 21.8, "298 K": 23.4, "600 K": 24.6, "1000 K": 24.8}, "isochoric_specific_heat_at_298_K_J_per_g_K": 0.348, "mean_on_site_force_constant_N_per_m": {"Y": 93, "Ni": 131, "Ga": 137}, "rms_displacement_along_one_axis_at_298_K_Å": {"Y": 0.097, "Ni": 0.078, "Ga": 0.081}, "rms_displacement_along_one_axis_at_0_K_Å": {"Y": 0.043, "Ni": 0.042, "Ga": 0.041}, "rms_displacement_by_axis_at_298_K_Å": {"Y": {"c": 0.123, "perpendicular to c": 0.081}, "Ni": {"c": 0.078, "perpendicular to c": 0.078}, "Ga": {"c": 0.066, "perpendicular to c": 0.087}}}, "ground_state": {"method": "r²SCAN", "program": "dft", "energy_above_hull_meV_per_atom": 14, "magnetic_order": "none"}, "notes_on_the_results": {"notes": ["The zone's boundary is listed only where a wave doubles the cell. The softest mode there has 83% of its kinetic energy on Y, and moves the atoms mostly along c. Y moves furthest.", "The spectrum has no gap wider than 6 cm⁻¹.", "The remaining notes are on the crystal's structure and ground state.", "The crystal lies 14 meV per atom above another structure of this formula, one built by analogy with a form of TbNi₃Ga₂, in space group P-62m."]}, "run_times": {"this_property": ["r²SCAN single point, 45 runs: from 18 s (18 atoms, 576 k-points) to 13 min (72 atoms, 144 k-points) on 16 vCPUs (AMD EPYC), summing to 4.1 h.", "phonopy, phonon spectrum and thermal properties from given force constants (18 atoms): 2 s on 4 vCPUs (Intel Xeon).", "phonopy, phonon density of states from given force constants (18 atoms): 1 s on 4 vCPUs (Intel Xeon).", "phonopy, phonon dispersion from given force constants (18 atoms): 1 s on 4 vCPUs (Intel Xeon).", "Together these used 66 vCPU-hours."]}}